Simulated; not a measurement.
{"series": "Capture at the (-1/-2) level of Pd on a group-IV site, in several hosts", "what_changes": "the host", "about": "These values are gathered from the members' own records, and the series may have further members that aren't given here. A pair of members is compared in the methods that have both. The methods disagree on it if two put it in opposite orders, each by more than any stated margin, and it's otherwise too close to tell if one is within that margin. Signs are counted likewise. A percentage is null where the mean size is within the margin. Agreement between methods doesn't show that they're right.", "quantities": [{"quantity": "the level above the valence band, in eV", "methods_and_checks": ["DFT, in supercells of 120 to 224 sites, with the screened hybrid HSE06, r²SCAN with 1/ε∞ of exact exchange (DD-r²SCAN), the middle-range hybrid HISS and plain r²SCAN. Each has its own band edges and its own curves, along the line between the two charges' minima. A small v is a vacancy. HSE06's levels passed their lab check, missing 55 measured ones, mostly in Si, Ge and GaN, by 0.13 eV on average (10% of the gap), while HISS's and r²SCAN's failed it. HSE06's differences within a host missed by 0.14 eV, nearly their own mean size, its only three in oxides were about 0.4 eV too shallow, and no gate oxide or silicon nitride was checked."], "members": [{"member": "Pd_Ge in germanium", "note": "Its own record has further notes. It's outside the gap in r²SCAN.", "HSE06": 0.66, "DD-r²SCAN": 0.63, "HISS": 0.82, "r²SCAN": 0.54}, {"member": "Pd_Si in SiGe, ordered as zinc blende (the real alloy is random)", "note": "Its own record has further notes. It's outside the gap in r²SCAN.", "HSE06": 1.05, "DD-r²SCAN": 1.05, "HISS": 1.25, "r²SCAN": 0.87}, {"member": "Pd_Si in 4H-SiC", "note": "It lies on the hexagonal site of Si.", "HSE06": 2.54, "DD-r²SCAN": 2.73, "HISS": 2.85, "r²SCAN": 2.22}, {"member": "Pd_C in diamond", "note": "It's outside the gap in r²SCAN.", "HSE06": 5.12, "DD-r²SCAN": 5.33, "HISS": 5.6, "r²SCAN": 4.6}], "agreement": {"margin": 0.03, "all methods": {"on_each_member's_sign": {"agree": 4, "disagree": 0}, "on_each_pair's_order": {"agree": 6, "disagree": 0}}, "DD-r²SCAN against HSE06": {"on_each_member's_sign": {"agree": 4, "disagree": 0}, "on_each_pair's_order": {"agree": 6, "disagree": 0}, "mean_difference": 0.0925, "mean_absolute_difference_as_percent_of_the_mean_size": 4.6, "mean_absolute_difference_in_changes_between_members_as_percent_of_their_mean_size": 6.1}, "HISS against HSE06": {"on_each_member's_sign": {"agree": 4, "disagree": 0}, "on_each_pair's_order": {"agree": 6, "disagree": 0}, "mean_difference": 0.287, "mean_absolute_difference_as_percent_of_the_mean_size": 12.3, "mean_absolute_difference_in_changes_between_members_as_percent_of_their_mean_size": 7.2}, "r²SCAN against HSE06": {"on_each_member's_sign": {"agree": 4, "disagree": 0}, "on_each_pair's_order": {"agree": 6, "disagree": 0}, "mean_difference": -0.285, "mean_absolute_difference_as_percent_of_the_mean_size": 12.2, "mean_absolute_difference_in_changes_between_members_as_percent_of_their_mean_size": 9.0}}}, {"quantity": "the mean of the two charges' relaxation energies, in eV", "methods_and_checks": ["DFT, in supercells of 120 to 224 sites, with the screened hybrid HSE06, r²SCAN with 1/ε∞ of exact exchange (DD-r²SCAN), the middle-range hybrid HISS and plain r²SCAN. Each has its own band edges and its own curves, along the line between the two charges' minima. A small v is a vacancy. These missed their lab check: 20 in HSE06, mostly in GaN, were too large by 0.17 eV on average (53% of their mean), as an offset and not a factor, though changes within a host were good to 28%."], "members": [{"member": "Pd_Ge in germanium", "note": "Its own record has further notes."}, {"member": "Pd_Si in SiGe, ordered as zinc blende (the real alloy is random)", "note": "Its own record has further notes.", "DD-r²SCAN": 0.13, "HISS": 0.15}, {"member": "Pd_Si in 4H-SiC", "note": "It lies on the hexagonal site of Si.", "HSE06": 0.26, "DD-r²SCAN": 0.27, "HISS": 0.29}, {"member": "Pd_C in diamond", "HSE06": 0.19, "DD-r²SCAN": 0.17, "HISS": 0.19, "r²SCAN": 0.15}]}, {"quantity": "the classical barrier to capturing an electron, in eV, where the level is in the gap and the curves give one under 2.5", "methods_and_checks": ["DFT, in supercells of 120 to 224 sites, with the screened hybrid HSE06, r²SCAN with 1/ε∞ of exact exchange (DD-r²SCAN), the middle-range hybrid HISS and plain r²SCAN. Each has its own band edges and its own curves, along the line between the two charges' minima. A small v is a vacancy. These missed their lab check: half of 16 in HSE06 were 0.12 to 2.3 eV where the measured activation energy is under 0.09, so a high one doesn't show that the real capture is slow."], "members": [{"member": "Pd_Ge in germanium", "note": "Its own record has further notes.", "HSE06": 0.0, "DD-r²SCAN": 0.0, "HISS": 0.07}, {"member": "Pd_Si in SiGe, ordered as zinc blende (the real alloy is random)", "note": "Its own record has further notes.", "HSE06": 0.02, "DD-r²SCAN": 0.01, "HISS": 0.0}, {"member": "Pd_Si in 4H-SiC", "note": "It lies on the hexagonal site of Si. HSE06's, DD-r²SCAN's, HISS's and r²SCAN's rest on an extended curve.", "r²SCAN": 0.02}, {"member": "Pd_C in diamond", "note": "DD-r²SCAN's and HISS's rest on an extended curve.", "HSE06": 0.0, "DD-r²SCAN": 0.01, "HISS": 0.06}]}, {"quantity": "the classical barrier to capturing a hole, in eV, where the level is in the gap and the curves give one under 2.5", "methods_and_checks": ["DFT, in supercells of 120 to 224 sites, with the screened hybrid HSE06, r²SCAN with 1/ε∞ of exact exchange (DD-r²SCAN), the middle-range hybrid HISS and plain r²SCAN. Each has its own band edges and its own curves, along the line between the two charges' minima. A small v is a vacancy. These missed their lab check: half of 16 in HSE06 were 0.12 to 2.3 eV where the measured activation energy is under 0.09, so a high one doesn't show that the real capture is slow."], "members": [{"member": "Pd_Ge in germanium", "note": "Its own record has further notes. HSE06's, DD-r²SCAN's and HISS's rest on an extended curve."}, {"member": "Pd_Si in SiGe, ordered as zinc blende (the real alloy is random)", "note": "Its own record has further notes. HSE06's, DD-r²SCAN's and HISS's rest on an extended curve."}, {"member": "Pd_Si in 4H-SiC", "note": "It lies on the hexagonal site of Si. HSE06's is over 2.5."}, {"member": "Pd_C in diamond", "note": "HSE06's is over 2.5."}]}]}